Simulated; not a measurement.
{"reaction": "GeHEt3 → GeHEt2 + Et", "what": "Loss of Et from triethylgermane as a radical, in the gas", "ligands": {"Et": "ethyl"}, "about": "Each species is calculated as one uncharged molecule in vacuum, in its lowest form found, whatever its form in a real solid, liquid or vapour. Molecules are chosen to fill series, and some have never been made.", "series": ["Loss of Et from MHEt3 as a radical, in the gas", "Loss of X from GeHX3 as a radical, in the gas", "Loss of Et from GeEtₙH₄₋ₙ as a radical, in the gas"], "method": {"program": "The DFT code, in Gaussian basis sets, with all electrons and scalar relativity (X2C).", "structures": "Shapes, conformers and spins were searched with the learned potential OrbMol-v2. The lowest few of each spin were then relaxed in PBE0-D3(BJ), which also gave the harmonic vibrations. That used x2c-TZVPPall on C and H, and the energies' basis on other atoms.", "energies": "Single points on those structures, each with a search for lower electronic states, in x2c-TZVPPall (quadruple zeta from K on) with added diffuse functions, and with no counterpoise correction. Open shells are unrestricted, and so is a singlet where that lowers it. Each species has the spin that is lowest in ωB97M-V, which is the main method. ωB97M(2) is a double hybrid.", "CCSD(T)": "On restricted Hartree–Fock orbitals, in x2c-TZVPPall, plus MP2's change on going to x2c-QZVPPall with added diffuse functions. Hf to Hg instead have cc-pwCVTZ-PP and cc-pwCVQZ-PP, with core potentials. The valence is correlated, with any shells just under it, and the rest is frozen. It isn't extrapolated to a complete basis.", "thermal_terms": "An ideal gas at 1 bar, of rigid rotors with PBE0-D3(BJ)'s unscaled harmonic vibrations. The entropy of modes under about 100 cm⁻¹ is damped by Grimme's formula. Only one conformer counts, so entropies and free energies of floppy molecules are rough. All the methods share these terms, and the spin–orbit shift.", "charges_and_bond_orders": "Intrinsic charges and spin populations come from the DFT code's own form of intrinsic atomic orbitals, and bond orders are Wiberg–Mayer indices in similar orbitals.", "spin_orbit_coupling": "Only degenerate radicals' first-order lowering is counted, from their PBE0 orbitals, or for a free atom from the DFT code's built-in PBE atom."}, "check_against_measurements": "On 36 measured main-group bond enthalpies (nearly all to H, halogens or alkyls, and none of them to Ga or In), ωB97M-V is off by a mean of 10 kJ/mol (3.1%), and passes the marks that were set beforehand. Its changes between like molecules are 18% off, and 40 of the 40 clear ones have the right sign. The other methods' mean errors are PBE0-D3(BJ) 4.7% on 39, r²SCAN-D4 5.4% on 39, ωB97M(2) 3.3%, CCSD(T) 3.3% on 38. Cases that the two ωB97M functionals were probably fitted to don't count for those.", "check_of_the_search": "Of 139 random reactions that were searched again, with 2.5 times the effort and other random starts, 0 of 263 species and 2 of 32 saddles came out over 4 kJ/mol lower. The largest fall in a barrier was 41 kJ/mol (13%). The reaction enthalpies moved by a mean of 0.1 kJ/mol (0.04%). That leaves out 1 whose repeat hadn't ended.", "products_less_reactants": {"enthalpy_at_298_K_kJ_per_mol": {"ωB97M-V": 315.4, "PBE0-D3(BJ)": 304.7, "r²SCAN-D4": 287.5, "ωB97M(2)": 323.9, "CCSD(T)": 321.4}, "agreement": "The 5 values agree on its sign. They span 36 kJ/mol, or 12% of ωB97M-V's.", "its_parts_kJ_per_mol": {"ωB97M-V electronic energy": 330.8, "spin–orbit shift": 0.0, "PBE0-D3(BJ) zero-point energy": -19.3, "heating to 298 K": 3.9}, "PBE0-D3(BJ)_entropy_at_298_K_J_per_mol_K": 202, "ωB97M-V_Gibbs_energy_at_1_bar_kJ_per_mol": {"298 K": 255, "500 K": 213, "700 K": 171}, "D3(BJ)_dispersion's_part_of_PBE0's_value_kJ_per_mol": 11.9}, "the_broken_bond_in_PBE0-D3(BJ)": {"ligand": "Et", "distances_Å": {"Ge–C": 1.96}, "bond_order": 0.91, "relaxed_force_constant_N_per_m": 247, "ligand's_intrinsic_charge_e": -0.23, "ligand's_Bader_charge_e": -0.38, "electronic_energy_to_part_the_unrelaxed_fragments_kJ_per_mol": 354, "their_relaxation_afterwards_kJ_per_mol": {"the rest": -1, "the ligand": -34}}, "ceilings_on_the_rate": {"method": "A rough ceiling, as no path was searched: the equilibrium constant, times the rate at which the two products would rejoin if every collision of hard spheres 5 Å across did so, and at most kT/h. A barrier to rejoining, a change of spin or the need to line up makes the real rate lower, perhaps by powers of ten. It's the forward rate alone, in the high-pressure limit, so a small molecule at a reactor's pressure can be far slower, and a surface far faster. The rates aren't checked against measurements, and an error of 10 kJ/mol changes one 8-fold at 300 °C. The methods share their entropies, whose error can be tenfold too, and isn't in the spread.", "200 °C": {"log10_of_the_rate_per_s": {"ωB97M-V": -14.2, "PBE0-D3(BJ)": -13.1, "r²SCAN-D4": -11.2, "ωB97M(2)": -15.2, "CCSD(T)": -14.9}, "spread_across_methods_in_powers_of_ten": 4.0, "in_ωB97M-V": {"set_by": "the products' parting", "ΔH_kJ_per_mol": 315, "log10_of_the_prefactor_of_exp(−ΔH/RT)_per_s": 20.6}}, "300 °C": {"log10_of_the_rate_per_s": {"ωB97M-V": -8.2, "PBE0-D3(BJ)": -7.2, "r²SCAN-D4": -5.6, "ωB97M(2)": -8.9, "CCSD(T)": -8.7}, "spread_across_methods_in_powers_of_ten": 3.3, "in_ωB97M-V": {"set_by": "the products' parting", "ΔH_kJ_per_mol": 315, "log10_of_the_prefactor_of_exp(−ΔH/RT)_per_s": 20.5}}, "400 °C": {"log10_of_the_rate_per_s": {"ωB97M-V": -3.9, "PBE0-D3(BJ)": -3.1, "r²SCAN-D4": -1.7, "ωB97M(2)": -4.5, "CCSD(T)": -4.4}, "spread_across_methods_in_powers_of_ten": 2.8, "in_ωB97M-V": {"set_by": "the products' parting", "ΔH_kJ_per_mol": 314, "log10_of_the_prefactor_of_exp(−ΔH/RT)_per_s": 20.5}}}, "species": [{"species": "GeHEt3", "name": "triethylgermane", "formula": "C6H16Ge", "spin": "singlet", "starts_relaxed": {"by the learned potential": 32, "by DFT, until clearly higher": 3}, "in_PBE0-D3(BJ)": {"bonds_to_the_centre": [{"ligand": "H", "count": 1, "distances_Å": {"Ge–H": 1.543}, "bond_order": 0.93, "relaxed_force_constant_N_per_m": 250, "ligand's_intrinsic_charge_e": -0.12}, {"ligand": "Et", "count": 3, "distances_Å": {"Ge–C": 1.959}, "bond_order": 0.91, "relaxed_force_constant_N_per_m": 248, "ligand's_intrinsic_charge_e": -0.23}], "angles_degrees": {"C–Ge–C": [110, 111], "C–Ge–H": [109]}, "centre's_charge_e": {"intrinsic": 0.8, "Bader": 1.51}, "dipole_moment_D": 0.58, "highest_filled_level_eV": -7.57, "orbital_gap_eV": 7.39, "zero_point_energy_kJ_per_mol": 536.3, "entropy_at_298_K_J_per_mol_K": 436, "strongest_harmonic_infrared_bands_[cm⁻¹,km/mol]": [[752, 114], [2076, 176], [3037, 112], [3103, 103], [3116, 106]], "atoms_Å": "Ge 0.000 0.000 0.000; H -1.220 0.302 -0.894; C -1.170 1.086 2.441; C -0.600 -0.197 1.854; H -1.508 0.947 3.471; H -0.427 1.887 2.449; H -2.025 1.445 1.862; H 0.252 -0.545 2.444; H -1.342 -0.999 1.884; C 1.465 -1.517 -2.015; C 0.859 -1.647 -0.624; H 1.927 -2.450 -2.346; H 0.710 -1.245 -2.756; H 2.238 -0.745 -2.043; H 1.627 -1.919 0.106; H 0.114 -2.445 -0.600; C 2.505 1.281 0.729; C 1.264 1.492 -0.127; H 3.046 0.378 0.436; H 2.248 1.174 1.786; H 3.203 2.118 0.648; H 0.742 2.407 0.164; H 1.535 1.617 -1.179"}}, {"species": "GeHEt2", "name": "diethylhydridogermanium", "formula": "C4H11Ge", "spin": "doublet", "⟨S²⟩_in_ωB97M-V": 0.751, "starts_relaxed": {"by the learned potential": 32, "by DFT, until clearly higher": 3}, "in_PBE0-D3(BJ)": {"bonds_to_the_centre": [{"ligand": "H", "count": 1, "distances_Å": {"Ge–H": 1.549}, "bond_order": 0.94, "relaxed_force_constant_N_per_m": 239, "ligand's_intrinsic_charge_e": -0.1}, {"ligand": "Et", "count": 2, "distances_Å": {"Ge–C": 1.97}, "bond_order": 0.93, "relaxed_force_constant_N_per_m": 229, "ligand's_intrinsic_charge_e": -0.2}], "angles_degrees": {"C–Ge–C": [110], "C–Ge–H": [109, 110]}, "centre's_charge_e": {"intrinsic": 0.5, "Bader": 1.04}, "centre's_intrinsic_spin_population": 0.89, "dipole_moment_D": 0.97, "highest_filled_level_eV": -5.44, "orbital_gap_eV": 3.31, "zero_point_energy_kJ_per_mol": 361.1, "entropy_at_298_K_J_per_mol_K": 383, "strongest_harmonic_infrared_bands_[cm⁻¹,km/mol]": [[642, 38], [744, 50], [2032, 198], [3036, 71], [3122, 56]], "atoms_Å": "Ge 0.000 0.000 0.000; H -1.255 -0.873 -0.246; C -0.716 2.075 -1.907; C -0.417 1.877 -0.425; H -1.569 1.473 -2.227; H -0.949 3.121 -2.129; H 0.136 1.793 -2.530; H 0.431 2.490 -0.113; H -1.268 2.176 0.190; C 2.711 0.254 -1.068; C 1.484 -0.641 -1.126; H 2.480 1.274 -1.385; H 3.115 0.314 -0.055; H 3.508 -0.114 -1.718; H 1.723 -1.661 -0.819; H 1.095 -0.706 -2.148"}}, {"species": "Et", "name": "ethyl radical", "formula": "C2H5", "smiles": "[CH2]C", "spin": "doublet", "⟨S²⟩_in_ωB97M-V": 0.753}], "run_times": ["search over shapes, conformers and spins, with the learned potential OrbMol-v2, 3 runs (7 to 23 atoms): 14 to 189 s each on 4 vCPUs (AMD EPYC, Intel Xeon).", "PBE0-D3(BJ) relaxations and vibrations, in the DFT code, 2 runs (16 to 23 atoms): 194 to 277 s each on 8 vCPUs (AMD EPYC).", "single points in four functionals, with PBE0's charges and bond orders, in the DFT code, 2 runs (16 to 23 atoms): 52 to 117 s each on 8 vCPUs (AMD EPYC).", "PBE0-D3(BJ) relaxations and vibrations, in the DFT code (7 atoms): 20 s on 4 vCPUs (AMD EPYC).", "single points in four functionals, with PBE0's charges and bond orders, in the DFT code (7 atoms): 19 s on 4 vCPUs (AMD EPYC).", "CCSD(T) in a triple-zeta basis, and MP2 in a quadruple-zeta one, in the DFT code (23 atoms): 275 s on 32 vCPUs (AMD EPYC).", "CCSD(T) in a triple-zeta basis, and MP2 in a quadruple-zeta one, in the DFT code (16 atoms): 394 s on 16 vCPUs (AMD EPYC).", "CCSD(T) in a triple-zeta basis, and MP2 in a quadruple-zeta one, in the DFT code (7 atoms): 9 s on 4 vCPUs (AMD EPYC).", "PBE0-D3(BJ) single points of the two unrelaxed fragments, in the DFT code (16 atoms): 6 s on 8 vCPUs (AMD EPYC)."]}